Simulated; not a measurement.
{"series": "Responses to fields and strains: ZrO2 with 2 X on cation sites and 2 Ta on cation sites, in a cell of 32 formula units, as a (001) film at 0% strain", "what_changes": "the element X", "about": "These values are gathered from the members' own records, and the series may have further members that aren't given here. A pair of members is compared in the methods that have both. The methods disagree on it if two put it in opposite orders, each by more than any stated margin, and it's otherwise too close to tell if one is within that margin. Signs are counted likewise. A percentage is null where the mean size is within the margin. Agreement between methods doesn't show that they're right.", "quantities": [{"quantity": "the polar phase's static permittivity normal to the film", "methods_and_checks": ["DFT, for one domain at 0 K, from structures that the learned potential PET-MAD proposed. Each functional has its own relaxations. Against measurements, the static permittivity of stress-free cells in r²SCAN+rVV10 had errors of −31 to +145% (8 values) in HfO2 and its alloys and −11 to +27% (6 values) in ZrO2 and its alloys."], "members": [{"member": "Y", "r²SCAN+rVV10": 27.1, "r²SCAN": 28.1, "PBEsol": 27.7, "LDA": 25.8}, {"member": "La", "r²SCAN+rVV10": 29.2, "r²SCAN": 30.4, "PBEsol": 29.9, "LDA": 28.0}, {"member": "Al", "r²SCAN+rVV10": 29.4, "r²SCAN": 31.2, "PBEsol": 29.7, "LDA": 27.4}], "agreement": {"margin": 0.3, "all methods": {"on_each_member's_sign": {"agree": 3, "disagree": 0}, "on_each_pair's_order": {"agree": 2, "disagree": 1}}, "r²SCAN against r²SCAN+rVV10": {"on_each_member's_sign": {"agree": 3, "disagree": 0}, "on_each_pair's_order": {"agree": 2, "disagree": 0, "too_close_to_tell": 1}, "mean_difference": 1.33, "mean_absolute_difference_as_percent_of_the_mean_size": 4.7, "mean_absolute_difference_in_changes_between_members_as_percent_of_their_mean_size": 34.8}, "PBEsol against r²SCAN+rVV10": {"on_each_member's_sign": {"agree": 3, "disagree": 0}, "on_each_pair's_order": {"agree": 2, "disagree": 0, "too_close_to_tell": 1}, "mean_difference": 0.533, "mean_absolute_difference_as_percent_of_the_mean_size": 1.9, "mean_absolute_difference_in_changes_between_members_as_percent_of_their_mean_size": 17.4}, "LDA against r²SCAN+rVV10": {"on_each_member's_sign": {"agree": 3, "disagree": 0}, "on_each_pair's_order": {"agree": 2, "disagree": 0, "too_close_to_tell": 1}, "mean_difference": -1.5, "mean_absolute_difference_as_percent_of_the_mean_size": 5.3, "mean_absolute_difference_in_changes_between_members_as_percent_of_their_mean_size": 34.8}}}, {"quantity": "the polar phase's e33, in C/m²", "methods_and_checks": ["DFT, for one domain at 0 K, from structures that the learned potential PET-MAD proposed. Each functional has its own relaxations. Signs are for an axis along the polarisation, as counted from the fluorite structure. This quantity wasn't checked against measurements in HfO2 or ZrO2."], "members": [{"member": "Y", "r²SCAN+rVV10": -1.69, "r²SCAN": -1.52, "PBEsol": -1.57, "LDA": -1.79}, {"member": "La", "r²SCAN+rVV10": -1.89, "r²SCAN": -1.69, "PBEsol": -1.73, "LDA": -1.97}, {"member": "Al", "r²SCAN+rVV10": -1.79, "r²SCAN": -1.73, "PBEsol": -1.67, "LDA": -1.84}], "agreement": {"margin": 0.015, "all methods": {"on_each_member's_sign": {"agree": 3, "disagree": 0}, "on_each_pair's_order": {"agree": 2, "disagree": 1}}, "r²SCAN against r²SCAN+rVV10": {"on_each_member's_sign": {"agree": 3, "disagree": 0}, "on_each_pair's_order": {"agree": 2, "disagree": 1}, "mean_difference": 0.143, "mean_absolute_difference_as_percent_of_the_mean_size": 8.0, "mean_absolute_difference_in_changes_between_members_as_percent_of_their_mean_size": 70.0}, "PBEsol against r²SCAN+rVV10": {"on_each_member's_sign": {"agree": 3, "disagree": 0}, "on_each_pair's_order": {"agree": 3, "disagree": 0}, "mean_difference": 0.133, "mean_absolute_difference_as_percent_of_the_mean_size": 7.4, "mean_absolute_difference_in_changes_between_members_as_percent_of_their_mean_size": 20.0}, "LDA against r²SCAN+rVV10": {"on_each_member's_sign": {"agree": 3, "disagree": 0}, "on_each_pair's_order": {"agree": 3, "disagree": 0}, "mean_difference": -0.0767, "mean_absolute_difference_as_percent_of_the_mean_size": 4.3, "mean_absolute_difference_in_changes_between_members_as_percent_of_their_mean_size": 25.0}}}, {"quantity": "the polar phase's d33 with its plane clamped, in pm/V", "methods_and_checks": ["DFT, for one domain at 0 K, from structures that the learned potential PET-MAD proposed. Each functional has its own relaxations. Signs are for an axis along the polarisation, as counted from the fluorite structure. This quantity wasn't checked against measurements in HfO2 or ZrO2."], "members": [{"member": "Y", "r²SCAN+rVV10": -4.64, "r²SCAN": -4.12, "PBEsol": -4.44, "LDA": -4.92}, {"member": "La", "r²SCAN+rVV10": -5.48, "r²SCAN": -4.8, "PBEsol": -5.11, "LDA": -5.71}, {"member": "Al", "r²SCAN+rVV10": -4.76, "r²SCAN": -4.68, "PBEsol": -4.62, "LDA": -4.89}], "agreement": {"margin": 0.05, "all methods": {"on_each_member's_sign": {"agree": 3, "disagree": 0}, "on_each_pair's_order": {"agree": 2, "disagree": 0, "too_close_to_tell": 1}}, "r²SCAN against r²SCAN+rVV10": {"on_each_member's_sign": {"agree": 3, "disagree": 0}, "on_each_pair's_order": {"agree": 3, "disagree": 0}, "mean_difference": 0.427, "mean_absolute_difference_as_percent_of_the_mean_size": 8.6, "mean_absolute_difference_in_changes_between_members_as_percent_of_their_mean_size": 71.4}, "PBEsol against r²SCAN+rVV10": {"on_each_member's_sign": {"agree": 3, "disagree": 0}, "on_each_pair's_order": {"agree": 3, "disagree": 0}, "mean_difference": 0.237, "mean_absolute_difference_as_percent_of_the_mean_size": 4.8, "mean_absolute_difference_in_changes_between_members_as_percent_of_their_mean_size": 27.4}, "LDA against r²SCAN+rVV10": {"on_each_member's_sign": {"agree": 3, "disagree": 0}, "on_each_pair's_order": {"agree": 2, "disagree": 0, "too_close_to_tell": 1}, "mean_difference": -0.213, "mean_absolute_difference_as_percent_of_the_mean_size": 4.3, "mean_absolute_difference_in_changes_between_members_as_percent_of_their_mean_size": 17.9}}}, {"quantity": "the tetragonal phase's static permittivity normal to the film, with its fourfold axis in the film's plane", "methods_and_checks": ["DFT, for one domain at 0 K, from structures that the learned potential PET-MAD proposed. Each functional has its own relaxations. Against measurements, the static permittivity of stress-free cells in r²SCAN+rVV10 had errors of −31 to +145% (8 values) in HfO2 and its alloys and −11 to +27% (6 values) in ZrO2 and its alloys."], "members": [{"member": "Y", "r²SCAN+rVV10": 86.5, "r²SCAN": 73.4, "PBEsol": 86.3, "LDA": 70.6}, {"member": "La", "r²SCAN+rVV10": 79.3, "r²SCAN": 80.7, "PBEsol": 102.0, "LDA": 66.8}, {"member": "Al", "note": "In every method the tetragonal cell has distorted with the cell's own period, and only 68 to 79% of the Hf and Zr that could have eight bonds keep them. That can halve its permittivity.", "r²SCAN+rVV10": 47.6, "r²SCAN": 47.9, "PBEsol": 51.6, "LDA": 45.7}], "agreement": {"margin": 0.7, "all methods": {"on_each_member's_sign": {"agree": 3, "disagree": 0}, "on_each_pair's_order": {"agree": 2, "disagree": 1}}, "r²SCAN against r²SCAN+rVV10": {"on_each_member's_sign": {"agree": 3, "disagree": 0}, "on_each_pair's_order": {"agree": 2, "disagree": 1}, "mean_difference": -3.8, "mean_absolute_difference_as_percent_of_the_mean_size": 6.9, "mean_absolute_difference_in_changes_between_members_as_percent_of_their_mean_size": 37.3}, "PBEsol against r²SCAN+rVV10": {"on_each_member's_sign": {"agree": 3, "disagree": 0}, "on_each_pair's_order": {"agree": 2, "disagree": 1}, "mean_difference": 8.83, "mean_absolute_difference_as_percent_of_the_mean_size": 12.6, "mean_absolute_difference_in_changes_between_members_as_percent_of_their_mean_size": 58.9}, "LDA against r²SCAN+rVV10": {"on_each_member's_sign": {"agree": 3, "disagree": 0}, "on_each_pair's_order": {"agree": 3, "disagree": 0}, "mean_difference": -10.1, "mean_absolute_difference_as_percent_of_the_mean_size": 14.2, "mean_absolute_difference_in_changes_between_members_as_percent_of_their_mean_size": 36.0}}}, {"quantity": "the monoclinic phase's static permittivity normal to the film, with its long axis (when stress-free) along the film's normal and its twofold axis in the film's plane", "methods_and_checks": ["DFT, for one domain at 0 K, from structures that the learned potential PET-MAD proposed. Each functional has its own relaxations. Against measurements, the static permittivity of stress-free cells in r²SCAN+rVV10 had errors of −31 to +145% (8 values) in HfO2 and its alloys and −11 to +27% (6 values) in ZrO2 and its alloys."], "members": [{"member": "Y", "r²SCAN+rVV10": 16.6, "r²SCAN": 17.0, "PBEsol": 17.2, "LDA": 16.2}, {"member": "La", "r²SCAN+rVV10": 17.4, "r²SCAN": 17.8, "PBEsol": 17.9, "LDA": 16.8}, {"member": "Al", "r²SCAN+rVV10": 16.9, "r²SCAN": 17.2, "PBEsol": 17.5, "LDA": 16.5}], "agreement": {"margin": 0.2, "all methods": {"on_each_member's_sign": {"agree": 3, "disagree": 0}, "on_each_pair's_order": {"agree": 2, "disagree": 0, "too_close_to_tell": 1}}, "r²SCAN against r²SCAN+rVV10": {"on_each_member's_sign": {"agree": 3, "disagree": 0}, "on_each_pair's_order": {"agree": 2, "disagree": 0, "too_close_to_tell": 1}, "mean_difference": 0.367, "mean_absolute_difference_as_percent_of_the_mean_size": 2.2, "mean_absolute_difference_in_changes_between_members_as_percent_of_their_mean_size": 12.5}, "PBEsol against r²SCAN+rVV10": {"on_each_member's_sign": {"agree": 3, "disagree": 0}, "on_each_pair's_order": {"agree": 3, "disagree": 0}, "mean_difference": 0.567, "mean_absolute_difference_as_percent_of_the_mean_size": 3.3, "mean_absolute_difference_in_changes_between_members_as_percent_of_their_mean_size": 12.5}, "LDA against r²SCAN+rVV10": {"on_each_member's_sign": {"agree": 3, "disagree": 0}, "on_each_pair's_order": {"agree": 3, "disagree": 0}, "mean_difference": -0.467, "mean_absolute_difference_as_percent_of_the_mean_size": 2.8, "mean_absolute_difference_in_changes_between_members_as_percent_of_their_mean_size": 25.0}}}]}